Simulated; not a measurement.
{"formula": "Cr3TaS8", "space_group": "R-3m", "property": "band gap", "method": {"name": "HSE06, without phonons or spin–orbit coupling", "program": "dft", "known_error": "In our tests HSE06 left no gap in two magnets that are measured to have one of about 1 eV or more."}, "notes": ["The calculation keeps the crystal's symmetry, so it could miss a gap that needs orbitals or charges to order, or atoms to pair.", "The remaining notes are on the crystal's structure and ground state.", "Without a U, r²SCAN can turn an insulating sulfide or selenide with moments into a metal, as r²SCAN did GaV₄S₈ in our tests, though most such metals had no gap in HSE06 either.", "r²SCAN can give a metal moments that are too large, or that the real one lacks, and can choose the wrong order."], "structure": {"cell": {"a": 6.918, "c": 16.445}, "sites": [["Cr", "9d", 0.5, 0, 0.5], ["Ta", "3a", 0, 0, 0], ["S", "6c", 0, 0, 0.2448], ["S", "18h", 0.1679, 0.8321, 0.5807]], "relaxed_in": "r²SCAN", "starting_structure": "a calculated one from the Materials Project"}, "values": {"band_gap_eV": 0.0}, "ground_state": {"method": "r²SCAN", "program": "dft", "energy_above_hull_meV_per_atom": 87, "band_gap_eV": 0.0, "band_gap_with_spin_orbit_eV": 0.0, "magnetic_order": "ferromagnetic"}, "notes_on_the_results": {"notes": ["Neither spin has a gap at the Fermi level in HSE06."]}, "run_times": {"this_property": ["HSE06 single point with band energies, 2 runs (12 atoms, 4×4×4 k-mesh, bands at 6 k-points, spin-polarised): 3.1 to 3.2 min each on 16 vCPUs (AMD EPYC).", "PBEsol+U single point, 6 runs (12 atoms, 16 k-points, spin-polarised): 6 to 12 s each on 4 vCPUs (AMD EPYC), summing to 53 s.", "PBEsol+U search for the lowest filling of the orbitals (12 atoms, 16 k-points, spin-polarised, light settings): 4 s on 4 vCPUs (AMD EPYC).", "Together these used 1.8 vCPU-hours."]}}